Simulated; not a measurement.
{"formula": "Ca4Pd3Ag", "space_group": "Pmm2", "property": "optical response and colour of a metal", "method": {"name": "r²SCAN", "program": "dft", "known_error": "In our tests on 21 metals, its reflectance near 633 nm missed the measured one by 4 percentage points in the median, but by 19 to 28 in copper, TiN and AuAl₂, and in an earlier test by 38 in VN."}, "notes": ["The spectrum is that of independent particles, without local fields or spin–orbit coupling. The free electrons' damping isn't calculated, but taken as 0.1 eV. The transitions between bands are smeared by 0.1 eV, and their lifetimes, which would smooth peaks and dips, are left out.", "A reflectance is a flat surface's at normal incidence, and the colour is that of its mirror reflection in daylight. They and ε are means over polarisations. The film is free-standing and has that mean ε, and the sunlight is AM1.5G. The sphere is far smaller than the wavelength, and a value for a range is a mean over photon energy.", "The lowest plasmon is taken as the first energy at which ε₁ rises through zero with an ε₂ under 2, or under 5 if that zero is sharp. The strongest peak of energy loss can lie far higher."], "structure": {"cell": {"a": 3.972, "b": 4.441, "c": 10.898}, "sites": [["Ca", "1a", 0, 0, 0], ["Ca", "1b", 0, 0.5, 0.2941], ["Ca", "1c", 0.5, 0, 0.5074], ["Ca", "1d", 0.5, 0.5, 0.7749], ["Pd", "1a", 0, 0, 0.7216], ["Pd", "1b", 0, 0.5, 0.5675], ["Pd", "1c", 0.5, 0, 0.2208], ["Ag", "1d", 0.5, 0.5, 0.0712]], "relaxed_in": "r²SCAN", "starting_structure": "a guess, made by putting other elements into a known structure and scaling its cell"}, "values": {"unscreened_plasma_energy_of_free_electrons_eV": 3.93, "least_unscreened_plasma_energy_over_polarisations_eV": 3.52, "polarisation_of_plasmon_and_onset": "along b", "lowest_plasmon_eV": 6.77, "interband_onset_eV": null, "reflectance_percent": {"450 nm": 48, "550 nm": 55, "633 nm": 60, "650 nm": 61}, "permittivity_at_633_nm": {"ε1": -7.1, "ε2": 13}, "interband_ε2": {"0.5 eV": 15, "0.75 eV": 28, "1 eV": 31, "1.25 eV": 25, "1.5 eV": 22, "2 eV": 12, "3 eV": 6.3, "5 eV": 3.8}, "plasmonic_quality_−ε1/ε2_at_633_nm": 0.56, "colour_CIELAB": {"L*": 79, "a*": 1, "b*": 8, "C*": 8}, "sunlight_absorbed_by_an_opaque_piece_percent": 41, "daylight_through_a_10_nm_film_percent": 39, "width_of_hyperbolic_range_eV": 0.0, "absorption_of_a_small_sphere_in_water_um2_per_um3": {"400 to 700 nm": 31, "700 to 1350 nm": 5.9}, "mean_interband_ε2_from_800_to_2500_nm": 25}, "ground_state": {"method": "r²SCAN", "program": "dft", "energy_above_hull_meV_per_atom": 6, "magnetic_order": "none"}, "notes_on_the_results": {"notes": ["The free electrons' plasma energy is 3.93 eV (3.5 along a, 4.7 along b and 3.5 along c). The plasmon is given for light polarised along b, where the crystal conducts best. With the transitions between bands, the lowest plasmon lies at 6.77 eV, where that polarisation's ε₁ rises through zero and ε₂, with the free electrons' part, is 2.0. By axis, the lowest plasmons are: none under 8 eV (a zero at 0.72 eV is too damped) along a, 6.77 eV along b and none under 8 eV (a zero at 0.67 eV is too damped) along c.", "Up to 8 eV, the mean ε₂ of the transitions between bands has a local peak of 33 at 0.9 eV. For light polarised along b, the ε₂ of the transitions between bands is already over 1 at 0.3 eV, the lowest energy that is looked at, so no onset is given. A clear window, in which it stays under 1 just above the plasmon, is looked for only where the plasmon lies under 5 eV.", "At 633 nm, depending on the polarisation, it reflects 62% along a, 63% along b and 56% along c, a contrast of 7 points.", "The absorption of a small sphere of it in water has no strong, clear peak between 0.5 and 5 eV, but rises to 98 μm² per μm³ by 5 eV. The sphere's plasmon needs ε₁ near −3.5 and a small ε₂.", "From 6.77 eV to 7.26 eV, ε₁ is negative for one polarisation and positive for another, and that is the widest of several such stretches. But to count as hyperbolic it has to be larger in size than ε₂ in both, and no such range is 0.05 eV wide. Within that stretch it comes nearest at 7.04 eV, where ε is −0.81 + 2.9i along a, 0.24 + 2.3i along b and −0.87 + 2.1i along c."]}, "run_times": {"this_property": ["r²SCAN single point with independent-particle optics (8 atoms, 324 k-points, 162-point k-mesh for the optics, 147 bands, k·p interpolation between the k-points): 2.5 min on 4 vCPUs (Intel Xeon)."]}}